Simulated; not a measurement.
{"formula": "C7H7NO4", "space_group": "Pna2_1", "property": "electric field gradients and quadrupole couplings", "method": {"name": "r²SCAN+rVV10", "program": "dft", "known_error": "In our tests on 74 crystals, 83 quadrupole couplings of various elements lay typically 10% from the measured ones, and within 25% four times in five, though small ones can be far off."}, "notes": ["The gradients are for atoms at rest. Vzz is the tensor's principal value of largest size. A coupling is the size of eQVzz/h, for the isotope's tabulated quadrupole moment Q (Stone, IAEA, INDC(NDS)-0833, 2021). A site's number counts its element's sites in the structure's order.", "Our tests had no ²H, and no ¹⁴N in a molecule. Where water or a CH₃, NH₃ or NH₄ group turns, a measured coupling is an average, and can be far smaller.", "The remaining notes are on the crystal's structure and ground state.", "In a crystal of molecules, the gap in r²SCAN+rVV10 was typically 35 to 45% narrower than by G₀W₀ in our tests."], "caution": "Some of these results are doubtful; see the notes after them.", "structure": {"cell": {"a": 13.887, "b": 13.022, "c": 3.87}, "sites": [["C", "4a", 0.0119, 0.1326, 0], ["C", "4a", 0.0198, 0.6598, 0.378], ["C", "4a", 0.0687, 0.8194, 0.6346], ["C", "4a", 0.0648, 0.2954, 0.7507], ["C", "4a", 0.0787, 0.1905, 0.8141], ["C", "4a", 0.085, 0.7156, 0.5737], ["C", "4a", 0.1944, 0.4127, 0.7277], ["H", "4a", -0.0053, 0.5343, 0.1274], ["H", "4a", 0.0253, 0.0518, 0.0416], ["H", "4a", 0.1193, 0.8631, 0.7883], ["H", "4a", 0.1485, 0.6776, 0.6744], ["H", "4a", 0.1614, 0.4623, 0.9218], ["H", "4a", 0.2301, 0.4591, 0.532], ["H", "4a", 0.2455, 0.3605, 0.8495], ["O", "4a", 0.039, 0.5598, 0.3062], ["O", "4a", 0.1216, 0.3542, 0.5457], ["O", "4a", 0.1539, 0.0438, 0.6249], ["O", "4a", 0.2332, 0.1866, 0.5949], ["N", "4a", 0.1609, 0.1372, 0.6693]], "relaxed_in": "r²SCAN+rVV10", "starting_structure": "a measured one from the Crystallography Open Database"}, "values": {"sites": {"C1": {"Vzz_1e21_V_per_m2": 2.61, "asymmetry": 0.43}, "C2": {"Vzz_1e21_V_per_m2": -3.34, "asymmetry": 0.31}, "C3": {"Vzz_1e21_V_per_m2": 2.94, "asymmetry": 0.04}, "C4": {"Vzz_1e21_V_per_m2": -2.39, "asymmetry": 0.6}, "C5": {"Vzz_1e21_V_per_m2": 2.68, "asymmetry": 0.93}, "C6": {"Vzz_1e21_V_per_m2": 2.93, "asymmetry": 0.22}, "C7": {"Vzz_1e21_V_per_m2": 5.18, "asymmetry": 0.04}, "H1": {"Vzz_1e21_V_per_m2": 3.3, "asymmetry": 0.11, "isotope": "2H", "quadrupole_coupling_size_MHz": 0.228, "highest_NQR_line_MHz": 0.177}, "H2": {"Vzz_1e21_V_per_m2": 2.89, "asymmetry": 0.05, "isotope": "2H", "quadrupole_coupling_size_MHz": 0.2, "highest_NQR_line_MHz": 0.153}, "H3": {"Vzz_1e21_V_per_m2": 2.89, "asymmetry": 0.06, "isotope": "2H", "quadrupole_coupling_size_MHz": 0.199, "highest_NQR_line_MHz": 0.152}, "H4": {"Vzz_1e21_V_per_m2": 2.8, "asymmetry": 0.06, "isotope": "2H", "quadrupole_coupling_size_MHz": 0.194, "highest_NQR_line_MHz": 0.148}, "H5": {"Vzz_1e21_V_per_m2": 2.68, "asymmetry": 0.1, "isotope": "2H", "quadrupole_coupling_size_MHz": 0.185, "highest_NQR_line_MHz": 0.144}, "H6": {"Vzz_1e21_V_per_m2": 2.75, "asymmetry": 0.09, "isotope": "2H", "quadrupole_coupling_size_MHz": 0.19, "highest_NQR_line_MHz": 0.147}, "H7": {"Vzz_1e21_V_per_m2": 2.74, "asymmetry": 0.08, "isotope": "2H", "quadrupole_coupling_size_MHz": 0.189, "highest_NQR_line_MHz": 0.146}, "O1": {"Vzz_1e21_V_per_m2": 14.6, "asymmetry": 0.78, "isotope": "17O", "quadrupole_coupling_size_MHz": 9.02, "highest_NQR_line_MHz": 2.48}, "O2": {"Vzz_1e21_V_per_m2": -20.0, "asymmetry": 0.85, "isotope": "17O", "quadrupole_coupling_size_MHz": 12.4, "highest_NQR_line_MHz": 3.36}, "O3": {"Vzz_1e21_V_per_m2": -21.9, "asymmetry": 0.71, "isotope": "17O", "quadrupole_coupling_size_MHz": 13.6, "highest_NQR_line_MHz": 3.77}, "O4": {"Vzz_1e21_V_per_m2": -22.7, "asymmetry": 0.63, "isotope": "17O", "quadrupole_coupling_size_MHz": 14.1, "highest_NQR_line_MHz": 3.96}, "N": {"Vzz_1e21_V_per_m2": -2.23, "asymmetry": 0.2, "Vzz_axis": "at 61° to its shortest bond (to O)", "isotope": "14N", "quadrupole_coupling_size_MHz": 1.1, "highest_NQR_line_MHz": 0.88}}}, "ground_state": {"method": "r²SCAN+rVV10", "program": "dft", "energy_above_hull_meV_per_atom": 433, "magnetic_order": "none"}, "notes_on_the_results": {"notes": ["By Löwdin's projections, N's p orbital along the axis of Vzz holds 1.13 electrons, and the two across it 1.06 each on average. These counts move charge from anions to cations, so they compare only between sites with like neighbours, and to about 0.03 electron. In our tests an imbalance of under 0.2 electron followed the gradient poorly.", "Where the asymmetry is near 1, Vzz's sign and axis say little."]}, "run_times": {"this_property": ["r²SCAN+rVV10 single point with electric field gradients (76 atoms, 56 k-points): 37 s on 16 vCPUs (Intel Xeon).", "r²SCAN+rVV10 single point (76 atoms, 56 k-points): 66 s on 16 vCPUs (Intel Xeon).", "Together these used 27 vCPU-minutes."]}}